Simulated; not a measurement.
{"subject": "Diffusion of one Sn adatom on Au(100)", "series": ["Adatoms on Au(100), in which the adatom changes", "Sn adatoms on metals' fcc (100) faces, in which the substrate's metal changes"], "substrate": "The cell has Au₈₀ and one adatom, in 11.60 × 11.60 Å at 90°, and is 23.7 Å high. It was cut from the fcc crystal (a = 4.101 Å in r²SCAN+rVV10), with close-packed rows along x, and its lowest 32 atoms are held. The clean slab was relaxed in each semilocal method, also from one random shake, which found nothing lower by over 0.02 eV. No other reconstruction was tried, whatever the real face does.", "method": {"r²SCAN+rVV10": "Plane-wave PAW in the DFT code, with a cutoff of 450 eV (the middle of a smooth one), 3 × 3 k-points centred on Γ, Gaussian smearing of 0.15 eV extrapolated to zero, and a dipole correction. Sites and saddles were run without spin, unless a test of each found a lower magnetic state. Each site and saddle is converged to 0.03 eV/Å on DFT's own forces, and each saddle's DFT curvature along its path is negative or nearly zero, unless a doubt says otherwise. Forces had an SCF tolerance of 1e-6 eV an atom, which is looser than the default. Each energy had the default, and the program's search for lower electronic states.", "PBEsol": "Converged in the same way at its own lattice constant (-0.4%), with a cutoff of 420 eV. Its points began at r²SCAN+rVV10's, and it had no search of its own for other sites or paths.", "RPBE": "Converged in the same way at its own lattice constant (+2.4%), with a cutoff of 420 eV. Its points began at r²SCAN+rVV10's, and it had no search of its own for other sites or paths.", "search": "The learned potential PET-MAD-S v1.6.0, corrected to this case's 8 r²SCAN+rVV10 points, proposed the structures. From 5 unlike places it found 1 site and traced 1 path between sites. Exchange with the surface's atoms isn't covered. Every energy here is DFT's, but which sites a saddle joins, and the stability of each point in other directions, rest on that corrected potential.", "left_out": "The energies have no zero-point or thermal part, and no spin–orbit coupling. The cell is neutral, and the surface has no defects but those named."}, "known_errors": ["Against 87 measured barriers on flat faces, mostly of metals, r²SCAN+rVV10's median error is 26% (0.08 eV), more often too high than too low, which misses our mark of 20%. Between cases that share an adatom or a substrate and differ by over 0.1 eV, it has the right order in 169 of 186 pairs, with a mean error of 47% of the mean difference. The measurements have errors too, and those of different laboratories sometimes differ severalfold. On the 67 that all three have, the median errors are 25% in r²SCAN+rVV10, 26% in PBEsol and 19% in RPBE.", "Against 26 measured adsorption energies of metal atoms, nearly all on metals, r²SCAN+rVV10's median error is 26% (0.53 eV; always guessing the measured median gives 15%), and it binds too strongly in 21. That misses our mark of 10%.", "A harder search from other starts, begun on another potential, was made for 24 random cases of this sort. It changed none of 31 barriers by over 0.03 eV, and 2 more had a value in only one of the searches. Rearranged structures are only met by chance, and it met one over 0.1 eV below the usual search's lowest in 1 of those cases. In one its lowest site was 1.6 eV (20%) higher.", "In 15 random cases on flat metals, two more layers with a finer k-mesh and more vacuum changed barriers by a mean of 0.01 eV (2% of their mean size) and at most 0.03 eV, and adsorption energies by a mean of 0.04 eV (1% or less of their mean size) and at most 0.14 eV. In 1 case the larger cell gave no barrier. In one more the two cells' lowest sites were unlike structures, 2.8 eV apart.", "In 11 random cases on flat metals, a wider cell changed barriers by a mean of 0.01 eV (3% of their mean size) and at most 0.07 eV, and adsorption energies by a mean of 0.04 eV (1% of their mean size) and at most 0.11 eV. In one more the two cells' lowest sites were unlike structures, 1.1 eV apart."], "meanings": "An adsorption energy is from the clean slab and the free atom, and is negative where the atom binds. A barrier for hopping is the highest saddle on the lowest route that was found from the adatom's lowest site to a copy of it, less that site's energy. A structure counts as rearranged, and not as a site, if an atom of the slab has left its place, or if the adatom lies over 2 Å below where it would touch the slab from above (by covalent radii).", "energies_eV": {"barrier for hopping, in the easiest direction": {"r²SCAN+rVV10": 0.744, "PBEsol": 0.774, "RPBE": 0.636}, "adsorption energy": {"r²SCAN+rVV10": -4.368, "PBEsol": -4.545, "RPBE": -3.512}}, "agreement_between_methods": ["The barrier for hopping spans 0.138 eV among these 3 methods, or 19% of their mean size.", "The adsorption energy spans 1.033 eV among these 3 methods, or 25% of their mean size.", "They agree on the sign of each energy that more than one of them gives."], "rates_per_second": {"about": "At 25, 100, 250 and 400 °C, for crossing one copy of that saddle from the site that its barrier counts from, by transition-state theory with no tunnelling or recrossing. Every method takes r²SCAN+rVV10's prefactors, which treat the adatom alone, on a held slab, as a quantum harmonic oscillator. The prefactors haven't been checked against measurements, and an error of 0.1 eV in a barrier changes a rate 49-fold at 25 °C and 5.6-fold at 400 °C.", "hopping, in the easiest direction": {"prefactor": "2.3e12, 2.3e12, 2.3e12, 2.3e12 (from vibrations of 3.0, 3.0 and 3.7 THz at the site, and 3.3 and 4.4 THz across the saddle)", "r²SCAN+rVV10": "6.0e-1, 2.0e2, 1.5e5, 6.1e6", "PBEsol": "1.9e-1, 7.9e1, 7.9e4, 3.6e6", "RPBE": "4.0e1, 5.8e3, 1.7e6, 3.9e7", "fastest_over_slowest": "2.2e2, 73, 21, 11"}}, "routes_in_r²SCAN+rVV10": {"barrier for hopping, in the easiest direction": "Routes of this height span the whole plane. On the corrected potential one of them has 1 move, of 2.9 Å, and advances by (0.0, -2.9) Å."}, "sites_and_saddles_in_r²SCAN+rVV10": {"lowest site": {"place": "a fourfold hollow", "nearest_neighbours_A": "4 Au at 2.72", "height_over_the_clean_slab's_outermost_atom_A": 1.69, "most_displaced_atom_of_the_slab": "Au, by 0.14 Å", "adatom's_Bader_charge_e": 0.71, "adatom's_Hirshfeld_moment_muB": 0.0, "change_in_the_work_function_eV": -0.2, "atoms_around_the_adatom_A": "Sn 0.00 0.00 0.00; Au -1.54 1.54 -1.64; Au -1.54 -1.54 -1.64; Au 1.54 1.54 -1.64; Au 1.54 -1.54 -1.64; Au 0.00 0.00 -3.70"}, "saddle of the hop": {"energy_over_the_lowest_site_eV": 0.744, "place": "a bridge", "nearest_neighbours_A": "2 Au at 2.60", "height_over_the_clean_slab's_outermost_atom_A": 2.01, "most_displaced_atom_of_the_slab": "Au, by 0.21 Å", "adatom's_Bader_charge_e": 0.72, "adatom's_Hirshfeld_moment_muB": 0.0, "change_in_the_work_function_eV": -0.32, "adatom's_rough_share_of_the_motion_along_the_path": 0.92, "atoms_around_the_adatom_A": "Sn 0.00 0.00 0.00; Au -1.66 0.00 -1.99; Au 1.66 0.00 -1.99; Au -1.45 -2.87 -1.98; Au 1.45 2.87 -1.98; Au -1.45 2.87 -1.98; Au 1.45 -2.87 -1.98"}}, "clean_surface": {"work_function_eV": {"r²SCAN+rVV10": 5.12, "PBEsol": 5.16, "RPBE": 4.89}, "top_layer's_d_band_centre_from_the_Fermi_level_eV": {"r²SCAN+rVV10": {"Au": -3.55}}}, "free_atom": {"moment_muB": {"r²SCAN+rVV10": 2.0, "PBEsol": 2.0, "RPBE": 2.0}, "has_fractional_occupations_in": ["PBEsol"]}, "run_times": ["r²SCAN+rVV10 relaxation of a bulk metal in the DFT code (1 atoms): 8 s on 8 vCPUs (AMD EPYC).", "r²SCAN+rVV10 relaxation of a clean slab (80 atoms): 464 s on 16 vCPUs (AMD EPYC).", "search for sites and paths on the learned potential PET-MAD-S v1.6.0 (81 atoms): 73 s on 8 vCPUs (Intel Xeon).", "r²SCAN+rVV10 single points that steer the search in the DFT code (81 atoms): 19 s on one H100.", "search for sites and paths on the learned potential PET-MAD-S v1.6.0, corrected to the DFT points so far, 2 runs (81 atoms): 192 to 219 s each on 8 vCPUs (AMD EPYC).", "r²SCAN+rVV10 points that settle a minimum, and its search for lower states, in the DFT code (81 atoms): 45 s on one H100.", "r²SCAN+rVV10 points that settle a saddle, and its search for lower states, in the DFT code (81 atoms): 48 s on one H100.", "r²SCAN+rVV10 single point of a clean slab, with the search for lower states, in the DFT code (80 atoms): 709 s on 16 vCPUs (Intel Xeon).", "r²SCAN+rVV10 states of a free atom in the DFT code (1 atoms): 148 s on 8 vCPUs (AMD EPYC).", "r²SCAN+rVV10 single points for the adatom's vibrations in the DFT code, 2 runs (81 atoms): 23 to 42 s each on one H100.", "PBEsol relaxation of a bulk metal in the DFT code (1 atoms): 7 s on 8 vCPUs (AMD EPYC).", "PBEsol relaxation of a clean slab, 2 runs (80 atoms): 29 to 380 s each on 16 vCPUs (AMD EPYC, Intel Xeon).", "PBEsol single point of a clean slab, with the search for lower states, in the DFT code (80 atoms): 315 s on 16 vCPUs (Intel Xeon).", "PBEsol states of a free atom in the DFT code (1 atoms): 70 s on 8 vCPUs (AMD EPYC).", "PBEsol points that settle a minimum, and its search for lower states, in the DFT code (81 atoms): 38 s on one H100.", "PBEsol points that settle a saddle, and its search for lower states, in the DFT code (81 atoms): 32 s on one H100.", "RPBE relaxation of a bulk metal in the DFT code (1 atoms): 7 s on 8 vCPUs (AMD EPYC).", "RPBE relaxation of a clean slab, 2 runs (80 atoms): 28 to 1,158 s each on 16 vCPUs (AMD EPYC, Intel Xeon).", "RPBE single point of a clean slab, with the search for lower states, in the DFT code (80 atoms): 595 s on 16 vCPUs (Intel Xeon).", "RPBE states of a free atom in the DFT code (1 atoms): 39 s on 8 vCPUs (AMD EPYC).", "RPBE points that settle a minimum, and its search for lower states, in the DFT code (81 atoms): 32 s on one H100.", "RPBE points that settle a saddle, and its search for lower states, in the DFT code (81 atoms): 42 s on one H100."]}